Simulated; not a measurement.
{"formula": "CsMnO2", "space_group": "C2/c", "property": "orbital make-up of the electronic states", "method": {"name": "r²SCAN+U (U = 1.7 eV on Mn), with Löwdin's projections of the states", "program": "our DFT code", "known_error": "In our tests on eleven compounds of Cr to Ni, VASP's U, which acts on other orbitals than our DFT code's, gave the d states 1 to 9 points more of the valence edge, in one made the lowest empty state another band's, and moved the d states' centre up by up to 0.4 eV and the anion's p down by up to 0.6 in the five where those were compared, while another choice of orbitals often changes a share by 10 to 60% of itself."}, "notes": ["Our DFT code projects the states on free atoms' orbitals, made orthogonal by Löwdin's method, and our own script averages over energy, so counts and shares are approximate.", "A shell's centre is the mean energy of the middle 80% of its filled states, over all its element's atoms, and its marks are the means around their 10% and 90% points. Its count includes its share of the bonds, so a formally empty shell has one too.", "What a shell has below the lowest energy that is counted, as in the 2s bands of N, O and F, is left out, so its count can be short.", "Energies are from the valence-band top, and states are counted down to −12 eV, or −17 for Cs 5p. A shell may have gaps between its marks, so its centre is a mean and needn't be a level. Weight in a distant band can pull a mark far out, and the centre too.", "The U lowers the filled states of the shell that it acts on and raises the empty ones, so these figures depend on its size.", "The shares of the highest filled and the lowest empty state are means over any states that are degenerate with them. Those within 0.3 eV can differ, since a flatter band nearby can outweigh that state.", "The empty d shell of Cs isn't projected on, so the other atoms' shares take in part of that weight.", "These states are calculated without spin–orbit coupling, which would split Cs 5p.", "The remaining notes are on the crystal's structure and ground state.", "In our tests on oxides, the gap in r²SCAN with a U missed measured ones by 0.5 eV on average, and was about as often too wide as too narrow.", "r²SCAN+U can choose the wrong magnetic order, or give one to a crystal that really has none."], "caution": "Some of these results are doubtful; see the notes after them.", "structure": {"cell": {"a": 6.773, "b": 10.038, "c": 5.56, "beta": 93.77}, "sites": [["Cs", "4e", 0, 0.1499, 0.25], ["Mn", "4e", 0, 0.5017, 0.25], ["O", "8f", 0.185, 0.4786, 0.0155]], "relaxed_in": "r²SCAN+U (U = 1.7 eV on Mn)", "starting_structure": "a calculated one from the Open Quantum Materials Database"}, "values": {"filled_shells": {"Cs 5p": {"electrons_per_atom": 5.9, "centre_eV": -7.42, "lower_mark_eV": -7.7, "upper_mark_eV": -6.9}, "Mn 3d": {"electrons_per_atom": 5.0, "centre_eV": -2.86, "lower_mark_eV": -4.4, "upper_mark_eV": -0.4}, "O 2p": {"electrons_per_atom": 5.1, "centre_eV": -1.93, "lower_mark_eV": -4.1, "upper_mark_eV": -0.3}}, "shares_within_0.3_eV_of_the_valence_band_top_percent": {"O 2p": 69, "Mn 3d": 27, "the rest": 4}, "shares_within_0.3_eV_of_the_conduction_band_bottom_percent": {"Mn 3d": 41, "O 2p": 3, "the rest": 56}, "shares_of_the_highest_filled_state_percent": {"O 2p": 74, "Mn 3d": 22, "the rest": 4}, "shares_of_the_lowest_empty_state_percent": {"Mn 3d": 31, "O 2p": 1, "the rest": 68}}, "ground_state": {"method": "r²SCAN+U", "program": "our DFT code", "energy_above_hull_meV_per_atom": 59, "magnetic_order": "antiferromagnetic"}, "notes_on_the_results": {"notes": ["The highest energy at which Cs 5p holds most of the states is −7.13 eV, and the next band begins 2.15 eV above that.", "The rest of the states lies in shells that aren't named, such as most elements' outer s, or in no orbital, as between the atoms. At the conduction-band bottom it is so large that the named shells are a poor description. Most metals' empty p shells aren't projected on, so their neighbours' counts and shares take in part of that weight.", "The remaining notes are on the crystal's structure and ground state.", "The crystal lies 59 meV per atom above another structure of this formula, one built by analogy with a form of RbMnO₂, in space group P-1.", "The electrons with a U may settle in several states, and this is the lowest that a search found in this cell."]}, "run_times": {"this_property": ["Our DFT code, r²SCAN+U single point with density of states (16 atoms, 60 k-points, 480-point k-mesh for the density of states, spin-polarised): 3.2 min on 16 vCPUs (Intel Xeon)."]}}